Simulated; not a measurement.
{"formula": "W2Co3Ir3", "space_group": "Pm", "property": "magnetic ground state among collinear orders", "method": {"name": "r²SCAN", "program": "dft", "known_error": "On metals of V to Ni other than oxides and halides in our tests, it told rightly whether a magnet has a net moment or is an antiferromagnet in 82 of 96, made strong magnets' net moments 14% too large on average, and gave moments to 13 of 22 that have no magnetic order. Its competing phases and elements may have used any of our builds. Put on one zero, their energies agreed within 0.13 meV per atom in nine of ten, but about one magnetic run in fifty ended in another state."}, "notes": ["The moments are spins alone, and a site's is that within a sphere whose radius is about 0.4 of its atom's shortest bond.", "A label such as W1 counts that element's sites, in the structure's order.", "The values with spin–orbit coupling rest on a further run, with no atom moved and the spins started along c. All the others leave it out.", "r²SCAN puts the magnetic metals Cr, Fe and Co too low in energy beside many of their compounds, so one that has been made can seem unstable, most of all where that element is among its competing phases.", "Plain r²SCAN's moments in the antiferromagnetic metals that we tested were about right where the measured ones are large, but 1 to 2 μB too high where those are about 2 μB or less. Plain r²SCAN also gives moments, small or large, to many metals that have no magnetic order."], "caution": "Some of these results are doubtful; see the notes after them.", "values": {"magnetic_order": "antiferromagnetic", "kind_of_order_is_decided_in_this_method": false, "net_moment_μB_per_formula_unit": 0.0, "site_moments_μB": {"W1": [0.07, -0.07], "W2": [0.09, -0.09], "Co1": [1.49, -1.49], "Co2": [1.47, -1.47], "Co3": [1.24, -1.24], "Ir1": [0.04, -0.04], "Ir2": [0.08, -0.08], "Ir3": [0.06, -0.06]}, "with_spin_orbit": {"sizes_of_spin_moments_μB": {"Co": {"from": 1.23, "to": 1.48}}}, "without_it_on_the_same_k_points": {"sizes_of_spin_moments_μB": {"Co": {"from": 1.24, "to": 1.49}}}, "list_of_orders": [{"order": "parallel spins", "energy_meV_per_magnetic_atom": 0}, {"order": "the ground state's order (spins opposed in none of the Co1–Co3 pairs at 2.59 Å, none of the Co1–Co2 pairs at 2.65 Å, none at 2.71 Å and all of the Co2–Co3 pairs at 3.80 Å)", "energy_meV_per_magnetic_atom": 0.1}, {"order": "spins opposed in none of the Co1–Co3 pairs at 2.59 Å, none of the Co1–Co2 pairs at 2.65 Å, all at 2.71 Å and none of the Co2–Co3 pairs at 3.80 Å", "energy_meV_per_magnetic_atom": 7.1}, {"order": "spins opposed in all of the Co1–Co3 pairs at 2.59 Å, none of the Co1–Co2 pairs at 2.65 Å, none at 2.71 Å and none of the Co2–Co3 pairs at 3.80 Å", "energy_meV_per_magnetic_atom": 24}]}, "structure": {"cell": {"a": 5.32, "b": 4.275, "c": 5.335, "beta": 119.46}, "sites": [["W", "1a", 0, 0, 0], ["W", "1b", 0.3229, 0.5, 0.6617], ["Co", "1a", 0.4804, 0, 0.9881], ["Co", "1a", 0.991, 0, 0.496], ["Co", "1b", 0.328, 0.5, 0.1523], ["Ir", "1a", 0.4844, 0, 0.4819], ["Ir", "1b", 0.82, 0.5, 0.1598], ["Ir", "1b", 0.8375, 0.5, 0.6591]], "relaxed_in": "r²SCAN", "starting_structure": "a calculated one from the Open Quantum Materials Database"}, "ground_state": {"method": "r²SCAN", "program": "dft", "energy_above_hull_meV_per_atom": 50}, "notes_on_the_results": {"notes": ["By their coarse meshes of k-points, the list's energies can be several meV off.", "The magnetic order is undecided, since the lowest states are too close to rank with confidence. One of them has a net moment of 3.2 μB per formula unit, and the values are for another. Spins are parallel out to 3.74 Å, and opposed in all of the Co2–Co3 pairs at 3.79 Å and in none of the Co1–Co1 pairs at 4.28 Å. The spins form (1 0 −1) layers 1.5 to 3.1 Å apart, two up and two down.", "This is the lowest state found from 24 collinear starts. The list's distances and energies, per Co, are from rougher runs with fewer k-points, on the structure relaxed from parallel spins. With the two compared states relaxed and with the full k-points, this state lies 0.6 meV per Co below parallel spins. The list leaves out further states, from +14.9 up."]}}